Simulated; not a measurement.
{"subject": "A step of wet etching: the In–N bond of In(NH₂)₂(NH₃)–NHIn(NH₂)₂(NH₃), attacked in water by F⁻, with 3 further water molecules", "context": "The cluster is a free molecule that stands for one site of InN, with no lattice to hold it. A metal starts with at most four neighbours here, fewer than it has in many solids, and so may react far more easily than its film. Its levels include its uptake of water, which is taken to be fast, so they aren't like for like with a nonmetal's. It can take up only the case's own few waters, which it shares with any second metal, so it may still have too few. The etchant is met in ammonium fluoride and buffered HF. Clusters and etchants are crossed systematically, so this needn't be a workable etch, and one step's rate isn't a film's etch rate.", "cluster_smiles": "[NH2][In]([NH2])(<-[NH3])[NH:2][In:1]([NH2])([NH2])<-[NH3]", "etchant_smiles": "[F-:3]", "numbered_atoms": "1 is the centre, 2 leaves it, and 3 or an atom like it attacks. Protons on N, O, S and halogens are free to move, so the names are of the starting forms.", "total_charge": -1, "method": {"search": "A learned potential (OrbMol-v2), with a correction for the solvent that we fitted to DFT, searched at random for the complexes, intermediates and saddles, with protons passing directly or by way of the other molecules. It kept only paths on which the named etchant breaks the named bond, though a water may bind the centre too, and which leave the cluster's other bonds whole. So an attack by another of the molecules, on another bond or on a capping group may be faster. It also left out structures with a further bridge to a metal, which can be much lower. Most of that search ran on a quicker network that we taught to copy the potential, which then refined the lowest. A second search tried more of the waters on each metal, and other ways of sharing them and their protons, at the minima and saddles of the likelier paths, and a third did so again at those that then seemed to decide the barrier. DFT converged those that seemed clearly lower, and ωB97M-V chose among them. B3LYP-D4 binds each of a metal's ligands about 10 kJ/mol more weakly than ωB97M-V. That, and its liking for H₃O⁺, were then allowed for in choosing those forms, the paths and the side wells. All structures are closed shells, so no path by way of radicals, or of the solid's own electrons and holes, was searched.", "structures_and_vibrations": "B3LYP-D4 in PySCF, in a C-PCM continuum of water with SMD's radii (but at least 2 Å for metals), then converged the lowest candidates, followed each saddle downhill to both its ends by relaxations in short steps, and gave the vibrations, by differences of its forces. Its basis is def2-SVP on H to F, and def2-TZVP on heavier atoms without the main groups' f functions, with diffuse functions on N, chalcogens and halogens. Every structure, vibration and energy here is from DFT or beyond. ", "energies": "Final energies are single points by PySCF, in the def2-TZVPD basis with density fitting, in SMD's continuum of water at 25 °C, with SMD18's radii for Br and I and at least 2 Å for each metal. Elements past Kr have def2's scalar-relativistic core potentials, and there is no other relativity, no spin–orbit coupling and no counterpoise correction. The second continuum is C-PCM, with 1.2 times the van der Waals radii (1.32 Å for H, and at least 2.4 Å for metals) and no surface tensions. The values in a vacuum are on the same structures. There most ions with two or more negative charges don't bind their last electrons, which only the basis holds in. CCSD(T) is a composite estimate of its basis limit in a vacuum, with ωB97M-V's solvation energy added: Hartree–Fock in quadruple zeta, MP2's correlation extrapolated from triple and quadruple zeta (both by PySCF), and Psi4's DLPNO-CCSD(T) less its local MP2 in triple zeta, with its normal cut-offs, but for a tight one on pairs and looser ones on triples. The bases are jun-cc-pV(n+d)Z for H, B to F and Al to Cl, cc-pwCVnZ for the d block, and aug-cc-pwCVnZ less its highest diffuse shell for the heavier p block, with core potentials from Cu on. The d block's outer cores and the heavier p block's d shells are correlated, and other cores are frozen. On 14 small reactions of ours, the local approximation was 0.014 eV (0.6% of their mean size) from canonical CCSD(T) on average, and at most 0.04 eV (3%), and bound every complex a little too weakly.", "charges_and_bond_orders": "Charges, Wiberg's bond orders (both in intrinsic atomic orbitals) and frontier levels are ωB97M-V's in SMD. Atoms are numbered by their lines in that point's own structure, and angles are in degrees.", "free_energies": "A free energy adds to each method's energy the zero-point and thermal terms of a rigid rotor and harmonic oscillator, with Grimme's free-rotor entropy for soft modes, at 1 mol/L. Each state is the lowest arrangement that was found for it, with no symmetry number or entropy of conformers, so values are for one bond. Changes of conformer and of hydrogen bonds, the moves of protons away from an intermediate's centre or within the reactants' and products' complexes, and a metal's uptake of water are all taken to be fast.", "barriers_and_rates": "The barrier is the largest rise in free energy along the path, from the separate reactants, their complex, or any intermediate that is reached before that rise's top. B3LYP-D4, with estimated thermal terms, judges which minima off the path are so reached. But where such a minimum seemed deep enough to raise the barrier, and its way in lay within about 30 kJ/mol of that top, ωB97M-V at 25 °C settles it for all methods. Every method's barrier is along the path that is lowest by ωB97M-V, which needn't be its own lowest. Rates are Eyring's, with no tunnelling or recrossing. The continuum is that of pure water at 25 °C at every temperature, which is a rough stand-in for a hot or concentrated bath, and its own entropy is counted in the energy. Bringing molecules together costs a gas's entropy here, so a barrier from the separate reactants probably grows too fast with temperature, by roughly 15 kJ/mol in 100 K, and these rates give no reliable activation energy."}, "known_errors": "These calculations missed their check against measurements, in every method. On 31 measured rates of molecules in water, ωB97M-V's barriers are 13 kJ/mol (17%) off on average, which is over a hundredfold in rate. It orders 49 of 53 clearly different pairs of molecules' rates rightly, but its differences are about as far off as the measured ones are large. Against 19 etch rates of Si, Ge and their compounds, each taken as one site's barrier, it's 27 kJ/mol (30%) off, and orders only 16 of 21 clear pairs rightly, so it doesn't predict selectivities. Its 22 activation energies are 30 kJ/mol (51%) too low on average. No molecule tested an oxidation, fluoride's attack on Si, or any bond of Si or Ge but Si–O, and nothing tested HfO₂, ZrO₂, a low-k film or any III–V compound but AlN. For metals, ωB97M-V's barriers are 15 kJ/mol (29%) too low on average for eight exchanges on dissolved Al and Ga. Against nine etch rates of metals' oxides they are 44 (54%) too low, and order only 8 of 14 clear pairs rightly. In our own tests, three new searches in place of the one, with an earlier and less thorough way of following them up, moved 102 barriers by 4 kJ/mol (6%) on average, 13 of them by over 10, and by at most 26. Converging and vibrating the structures again in a triple-zeta basis on every atom moved 21 smaller cases' barriers by 1.2 kJ/mol (1.4%) on average, and by at most 4. The forces leave out the grid's response. Adding it, on a finer grid, moved 34 structures' free energies by 0.3 kJ/mol on average (0.4% of a typical barrier), and by at most 3.", "separate_reactants": {"about": "The zero of every level is the cluster alone at 1 mol/L, and the etchant together with its waters at 1 mol/L, each in the continuum. The cluster's form has NH₂(In) and NH₂(In)(In) in place of the named form's NH(In)(In) and NH₃(In), since none was found that is clearly lower by ωB97M-V. Its metal has taken up no more water there, so the other levels include any that it then binds.", "cluster": {"centre": "In6", "centre's_charge": 1.43, "centre's_neighbours": [{"atoms": "In6–N5", "group": "NH₂(In), which leaves", "length_ang": 2.239, "bond_order": 0.39, "charge": -1.03, "hydrogen_bonds_accepted": 0}, {"atoms": "In6–N7", "group": "NH₂", "length_ang": 2.124, "bond_order": 0.66, "charge": -1.1, "hydrogen_bonds_accepted": 0, "angle_from_the_leaving_atom": 110}, {"atoms": "In6–N8", "group": "NH₂", "length_ang": 2.139, "bond_order": 0.59, "charge": -1.07, "hydrogen_bonds_accepted": 1, "angle_from_the_leaving_atom": 99}, {"atoms": "In6–N9", "group": "NH₂", "length_ang": 2.122, "bond_order": 0.65, "charge": -1.1, "hydrogen_bonds_accepted": 0, "angle_from_the_leaving_atom": 103}], "highest_filled_eV": -8.702, "lowest_empty_eV": 0.218}, "etchant_with_its_waters": {"molecules": "F⁻ + 3 H₂O", "highest_filled_eV": -11.043, "imaginary_modes_counted_as_real_per_cm": ["44i"]}}, "mechanism": "binding first: the metal takes a new group, beside its waters or in place of one, and the bond breaks afterwards", "lowest_path_found": [{"point": "the reactants' complex", "molecules": "In₂H₂₁N₇O₃ + F⁻", "free_energy_at_25_C_kJ_per_mol": {"ωB97M-V": -106.5, "PBE0-D3(BJ)": -90.0, "r²SCAN-D4": -118.5, "LC-ωPBE-D3(BJ)": -102.7, "ωB97M-V in C-PCM": -94.6}, "energy_without_thermal_terms_by_ωB97M-V_kJ_per_mol": -200.8, "centre": "In6", "centre's_charge": 1.47, "centre's_neighbours": [{"atoms": "In6–N5", "group": "NH₂(In), which leaves", "length_ang": 2.248, "bond_order": 0.4, "charge": -1.02, "hydrogen_bonds_accepted": 0}, {"atoms": "In6–N7", "group": "NH₃", "length_ang": 2.34, "bond_order": 0.3, "charge": -0.82, "hydrogen_bonds_accepted": 0, "angle_from_the_leaving_atom": 88}, {"atoms": "In6–N8", "group": "NH₃", "length_ang": 2.348, "bond_order": 0.29, "charge": -0.83, "hydrogen_bonds_accepted": 0, "angle_from_the_leaving_atom": 88}, {"atoms": "In6–N9", "group": "NH₃", "length_ang": 2.302, "bond_order": 0.33, "charge": -0.84, "hydrogen_bonds_accepted": 0, "angle_from_the_leaving_atom": 91}, {"atoms": "In6–O11", "group": "OH", "length_ang": 2.168, "bond_order": 0.47, "charge": -1.05, "hydrogen_bonds_accepted": 0, "angle_from_the_leaving_atom": 177}, {"atoms": "In6–O12", "group": "OH", "length_ang": 2.17, "bond_order": 0.46, "charge": -1.05, "hydrogen_bonds_accepted": 0, "angle_from_the_leaving_atom": 90}]}, {"point": "saddle 1", "what": "Between the two ends of its descents, In6–F10 forms.", "unstable_mode_per_cm": "82i", "that_mode_mostly_changes": ["In6–F10"], "free_energy_at_25_C_kJ_per_mol": {"ωB97M-V": -67.1, "PBE0-D3(BJ)": -47.5, "r²SCAN-D4": -80.3, "LC-ωPBE-D3(BJ)": -62.7, "ωB97M-V in C-PCM": -47.5}, "energy_without_thermal_terms_by_ωB97M-V_kJ_per_mol": -155.2, "centre": "In6", "centre's_charge": 1.41, "centre's_neighbours": [{"atoms": "In6–N5", "group": "NH₂(In), which leaves", "length_ang": 2.277, "bond_order": 0.38, "charge": -1.02, "hydrogen_bonds_accepted": 0}, {"atoms": "In6–N7", "group": "NH₃", "length_ang": 2.435, "bond_order": 0.25, "charge": -0.82, "hydrogen_bonds_accepted": 0, "angle_from_the_leaving_atom": 156}, {"atoms": "In6–N8", "group": "NH₂", "length_ang": 2.158, "bond_order": 0.55, "charge": -1.08, "hydrogen_bonds_accepted": 1, "angle_from_the_leaving_atom": 102}, {"atoms": "In6–N9", "group": "NH₂", "length_ang": 2.164, "bond_order": 0.55, "charge": -1.08, "hydrogen_bonds_accepted": 1, "angle_from_the_leaving_atom": 88}, {"atoms": "In6–F10", "group": "F", "length_ang": 2.853, "bond_order": 0.12, "charge": -0.84, "hydrogen_bonds_accepted": 2, "angle_from_the_leaving_atom": 93}, {"atoms": "In6–O12", "group": "OH", "length_ang": 2.16, "bond_order": 0.47, "charge": -1.08, "hydrogen_bonds_accepted": 0, "angle_from_the_leaving_atom": 91}]}, {"point": "intermediate 1", "what": "an intermediate with the bond whole, and a new group other than water on the metal", "molecules": "In₂H₂₁N₇O₃F⁻", "free_energy_at_25_C_kJ_per_mol": {"ωB97M-V": -89.9, "PBE0-D3(BJ)": -66.0, "r²SCAN-D4": -104.1, "LC-ωPBE-D3(BJ)": -81.8, "ωB97M-V in C-PCM": -70.0}, "energy_without_thermal_terms_by_ωB97M-V_kJ_per_mol": -170.5, "centre": "In6", "centre's_charge": 1.43, "centre's_neighbours": [{"atoms": "In6–N5", "group": "NH₂(In), which leaves", "length_ang": 2.287, "bond_order": 0.37, "charge": -1.01, "hydrogen_bonds_accepted": 0}, {"atoms": "In6–N7", "group": "NH₃", "length_ang": 2.474, "bond_order": 0.23, "charge": -0.81, "hydrogen_bonds_accepted": 0, "angle_from_the_leaving_atom": 169}, {"atoms": "In6–N8", "group": "NH₂", "length_ang": 2.204, "bond_order": 0.48, "charge": -1.08, "hydrogen_bonds_accepted": 1, "angle_from_the_leaving_atom": 100}, {"atoms": "In6–N9", "group": "NH₂", "length_ang": 2.199, "bond_order": 0.5, "charge": -1.09, "hydrogen_bonds_accepted": 1, "angle_from_the_leaving_atom": 91}, {"atoms": "In6–F10", "group": "F", "length_ang": 2.229, "bond_order": 0.32, "charge": -0.79, "hydrogen_bonds_accepted": 0, "angle_from_the_leaving_atom": 88}, {"atoms": "In6–O12", "group": "OH", "length_ang": 2.213, "bond_order": 0.42, "charge": -1.08, "hydrogen_bonds_accepted": 0, "angle_from_the_leaving_atom": 92}], "imaginary_modes_counted_as_real_per_cm": ["66i"]}, {"point": "saddle 2", "what": "Between the two ends of its descents, In6–N5 breaks.", "unstable_mode_per_cm": "132i", "that_mode_mostly_changes": ["N5–In6"], "free_energy_at_25_C_kJ_per_mol": {"ωB97M-V": -63.2, "PBE0-D3(BJ)": -37.1, "r²SCAN-D4": -75.7, "LC-ωPBE-D3(BJ)": -51.8, "ωB97M-V in C-PCM": -43.4}, "energy_without_thermal_terms_by_ωB97M-V_kJ_per_mol": -146.4, "centre": "In6", "centre's_charge": 1.42, "centre's_neighbours": [{"atoms": "In6–N5", "group": "NH₂(In), which leaves", "length_ang": 2.952, "bond_order": 0.13, "charge": -1.04, "hydrogen_bonds_accepted": 1}, {"atoms": "In6–N7", "group": "NH₃", "length_ang": 2.432, "bond_order": 0.25, "charge": -0.81, "hydrogen_bonds_accepted": 0, "angle_from_the_leaving_atom": 79}, {"atoms": "In6–N8", "group": "NH₂", "length_ang": 2.152, "bond_order": 0.61, "charge": -1.12, "hydrogen_bonds_accepted": 0, "angle_from_the_leaving_atom": 168}, {"atoms": "In6–N9", "group": "NH₂", "length_ang": 2.145, "bond_order": 0.56, "charge": -1.06, "hydrogen_bonds_accepted": 1, "angle_from_the_leaving_atom": 75}, {"atoms": "In6–F10", "group": "F", "length_ang": 2.216, "bond_order": 0.31, "charge": -0.74, "hydrogen_bonds_accepted": 1, "angle_from_the_leaving_atom": 96}, {"atoms": "In6–O12", "group": "OH", "length_ang": 2.136, "bond_order": 0.48, "charge": -1.06, "hydrogen_bonds_accepted": 0, "angle_from_the_leaving_atom": 69}]}, {"point": "the products' complex", "molecules": "InH₁₁N₃O₂F + InH₁₀N₄O⁻", "free_energy_at_25_C_kJ_per_mol": {"ωB97M-V": -77.0, "PBE0-D3(BJ)": -58.2, "r²SCAN-D4": -90.3, "LC-ωPBE-D3(BJ)": -71.0, "ωB97M-V in C-PCM": -65.3}, "energy_without_thermal_terms_by_ωB97M-V_kJ_per_mol": -160.1, "centre": "In6", "centre's_charge": 1.5, "centre's_neighbours": [{"atoms": "In6–N5", "group": "NH₂(In), which leaves", "length_ang": 4.336, "bond_order": 0, "charge": -1.07, "hydrogen_bonds_accepted": 1}, {"atoms": "In6–N7", "group": "NH₃", "length_ang": 2.297, "bond_order": 0.33, "charge": -0.82, "hydrogen_bonds_accepted": 0}, {"atoms": "In6–N8", "group": "NH₃", "length_ang": 2.293, "bond_order": 0.33, "charge": -0.83, "hydrogen_bonds_accepted": 0}, {"atoms": "In6–N9", "group": "NH₃", "length_ang": 2.327, "bond_order": 0.3, "charge": -0.83, "hydrogen_bonds_accepted": 0}, {"atoms": "In6–F10", "group": "F", "length_ang": 2.154, "bond_order": 0.36, "charge": -0.77, "hydrogen_bonds_accepted": 0}, {"atoms": "In6–O11", "group": "OH", "length_ang": 2.156, "bond_order": 0.47, "charge": -1.06, "hydrogen_bonds_accepted": 0}, {"atoms": "In6–O12", "group": "OH", "length_ang": 2.157, "bond_order": 0.47, "charge": -1.06, "hydrogen_bonds_accepted": 0}]}], "barrier": {"at_25_C_kJ_per_mol": {"ωB97M-V": 43.3, "PBE0-D3(BJ)": 52.9, "r²SCAN-D4": 42.8, "LC-ωPBE-D3(BJ)": 51.0, "ωB97M-V in C-PCM": 51.2}, "range_over_the_methods_kJ_per_mol": 10.1, "that_range_as_percent_of_ωB97M-V's_barrier": 23, "by_ωB97M-V_it_runs": "from the reactants' complex to saddle 2", "its_parts_by_ωB97M-V_kJ_per_mol": {"energy_in_a_vacuum": 128.7, "the_continuum": -74.4, "zero_point_energy": -7.7, "thermal_enthalpy": 2.4, "minus_T_times_entropy": -5.8}, "the_same_rise_by_the_structures'_B3LYP-D4_kJ_per_mol": 55.6}, "rates": [{"celsius": 25, "barrier_by_ωB97M-V_kJ_per_mol": 43.3, "log10_of_the_rate_per_second_with_1_mol_per_L_of_etchant": {"ωB97M-V": 5.2, "PBE0-D3(BJ)": 3.5, "r²SCAN-D4": 5.3, "LC-ωPBE-D3(BJ)": 3.9, "ωB97M-V in C-PCM": 3.8}}, {"celsius": 80, "barrier_by_ωB97M-V_kJ_per_mol": 42.7, "log10_of_the_rate_per_second_with_1_mol_per_L_of_etchant": {"ωB97M-V": 6.5, "PBE0-D3(BJ)": 5.1, "r²SCAN-D4": 6.6, "LC-ωPBE-D3(BJ)": 5.4, "ωB97M-V in C-PCM": 5.4}}], "other_minima": [{"point": "intermediate 2", "what": "an intermediate with the bond whole, and a new group other than water on the metal", "molecules": "In₂H₂₁N₇O₃F⁻", "free_energy_at_25_C_kJ_per_mol": {"ωB97M-V": -100.0, "PBE0-D3(BJ)": -74.6, "r²SCAN-D4": -112.8, "LC-ωPBE-D3(BJ)": -91.3, "ωB97M-V in C-PCM": -79.8}, "energy_without_thermal_terms_by_ωB97M-V_kJ_per_mol": -178.9, "centre": "In6", "centre's_charge": 1.46, "centre's_neighbours": [{"atoms": "In6–N5", "group": "NH₂(In), which leaves", "length_ang": 2.237, "bond_order": 0.42, "charge": -1.02, "hydrogen_bonds_accepted": 0}, {"atoms": "In6–N7", "group": "NH₃", "length_ang": 2.418, "bond_order": 0.26, "charge": -0.81, "hydrogen_bonds_accepted": 0, "angle_from_the_leaving_atom": 171}, {"atoms": "In6–N8", "group": "NH₂", "length_ang": 2.177, "bond_order": 0.52, "charge": -1.09, "hydrogen_bonds_accepted": 1, "angle_from_the_leaving_atom": 97}, {"atoms": "In6–N9", "group": "NH₃", "length_ang": 2.34, "bond_order": 0.3, "charge": -0.83, "hydrogen_bonds_accepted": 0, "angle_from_the_leaving_atom": 93}, {"atoms": "In6–F10", "group": "F", "length_ang": 2.179, "bond_order": 0.34, "charge": -0.78, "hydrogen_bonds_accepted": 0, "angle_from_the_leaving_atom": 89}, {"atoms": "In6–O12", "group": "OH", "length_ang": 2.192, "bond_order": 0.44, "charge": -1.07, "hydrogen_bonds_accepted": 0, "angle_from_the_leaving_atom": 96}]}], "ways_into_side_wells": [{"from": "the reactants' complex", "to": "intermediate 2", "point": "saddle 3", "what": "Between the two ends of its descents, In6–F10 forms.", "unstable_mode_per_cm": "84i", "that_mode_mostly_changes": ["In6–F10"], "free_energy_at_25_C_kJ_per_mol": {"ωB97M-V": -76.8, "PBE0-D3(BJ)": -50.7, "r²SCAN-D4": -89.3, "LC-ωPBE-D3(BJ)": -66.7, "ωB97M-V in C-PCM": -54.2}, "energy_without_thermal_terms_by_ωB97M-V_kJ_per_mol": -166.2, "centre": "In6", "centre's_charge": 1.43, "centre's_neighbours": [{"atoms": "In6–N5", "group": "NH₂(In), which leaves", "length_ang": 2.17, "bond_order": 0.48, "charge": -1.0, "hydrogen_bonds_accepted": 0}, {"atoms": "In6–N7", "group": "NH₃", "length_ang": 2.372, "bond_order": 0.28, "charge": -0.82, "hydrogen_bonds_accepted": 0, "angle_from_the_leaving_atom": 92}, {"atoms": "In6–N8", "group": "NH₂", "length_ang": 2.118, "bond_order": 0.66, "charge": -1.1, "hydrogen_bonds_accepted": 0, "angle_from_the_leaving_atom": 153}, {"atoms": "In6–N9", "group": "NH₃", "length_ang": 2.408, "bond_order": 0.28, "charge": -0.83, "hydrogen_bonds_accepted": 0, "angle_from_the_leaving_atom": 84}, {"atoms": "In6–F10", "group": "F", "length_ang": 2.678, "bond_order": 0.13, "charge": -0.77, "hydrogen_bonds_accepted": 2, "angle_from_the_leaving_atom": 78}, {"atoms": "In6–O12", "group": "OH", "length_ang": 2.162, "bond_order": 0.47, "charge": -1.06, "hydrogen_bonds_accepted": 0, "angle_from_the_leaving_atom": 102}], "other_imaginary_modes_counted_as_real_per_cm": ["39i"]}], "net_reaction": {"about": "That bond's reaction with the neutral reagent, between separate molecules in the continuum with no explicit water, each at 1 mol/L but for water, which is pure. The form of [NH2][In]([NH2])(<-[NH3])[NH][In]([NH2])([NH2])<-[NH3] that is used has NH₂(In) and NH₂(In)(In) in place of the named form's NH(In)(In) and NH₃(In), since none was found that is clearly lower by ωB97M-V. Against eight measured equilibria, ωB97M-V's net reactions are 28 kJ/mol (109%) too favourable for the four in which HF replaces a borate's OH, and 6 (47%) off on average for the rest. Against the NBS tables (Wagman et al., J. Phys. Chem. Ref. Data 11, Suppl. 2, 1982), ωB97M-V in SMD hydrates a lone HF 14 kJ/mol (43%) too weakly, and a water 4 kJ/mol (16%) too strongly, which by itself makes the side with HF too high.", "smiles": "F + [NH2][In]([NH2])(<-[NH3])[NH][In]([NH2])([NH2])<-[NH3] >> [NH2][In]([NH2])(<-[NH3])[F] + [NH2][In]([NH2])([NH2])<-[NH3]", "free_energy_at_25_C_kJ_per_mol": {"ωB97M-V": -76.1, "PBE0-D3(BJ)": -68.1, "r²SCAN-D4": -78.6, "LC-ωPBE-D3(BJ)": -74.6, "CCSD(T)": -69.7, "ωB97M-V in C-PCM": -74.2}, "energy_without_thermal_terms_by_ωB97M-V_kJ_per_mol": -57.0}, "other_saddles_or_held_points": {"about": "These are the structures' own B3LYP-D4 energies, with no thermal terms, above the reactants' complex. None is on the paths above.", "list": [{"between": ["intermediate 2", "an intermediate with the bond whole, and a new group other than water on the metal"], "is_a_saddle": true, "energy_kJ_per_mol": 45.8, "changing_bonds_ang": ["N–H 1.37", "O–H 1.16"]}, {"between": ["intermediate 2", "intermediate 1"], "is_a_saddle": true, "energy_kJ_per_mol": 57.4, "changing_bonds_ang": ["N–H 1.34", "O–H 1.19"]}, {"between": ["the products' complex", "intermediate 2"], "is_a_saddle": true, "energy_kJ_per_mol": 75.5, "changing_bonds_ang": ["N–In 3.22"]}, {"between": ["the products' complex", "an intermediate with the bond whole, and a new group other than water on the metal"], "is_a_saddle": true, "energy_kJ_per_mol": 84.3, "changing_bonds_ang": ["N–In 3.05"]}, {"between": ["the products' complex", "a side reaction's product"], "is_a_saddle": true, "energy_kJ_per_mol": 85.4, "changing_bonds_ang": ["N–In 2.84", "In–N 2.33"]}]}, "starts_in_the_search": 11733, "series": ["M(NH₂)₂(NH₃)–NHM(NH₂)₂(NH₃), in which what changes is the element M", "In(NH₂)₂(NH₃)–NHIn(NH₂)₂(NH₃) with each etchant"], "structures_ang": {"the separate cluster": ["N 0.245 1.380 -2.375", "In -1.299 0.896 -1.040", "N -1.514 -1.340 -1.251", "N -3.253 1.619 -1.304", "N -0.511 0.775 1.001", "In 1.357 -0.446 1.177", "N 2.037 -0.434 3.188", "N 0.609 -2.314 0.450", "N 2.685 0.507 -0.177", "H 0.108 2.298 -2.804", "H 1.126 1.430 -1.854", "H -2.421 -1.682 -0.921", "H -1.415 -1.650 -2.221", "H -3.254 2.628 -1.477", "H -3.806 1.483 -0.453", "H -1.229 0.390 1.622", "H -0.330 1.720 1.353", "H 2.246 0.519 3.499", "H 1.309 -0.774 3.822", "H 0.276 -2.903 1.219", "H 1.354 -2.853 0.002", "H 3.616 0.613 0.233", "H -0.759 -1.803 -0.674", "H 2.822 -0.061 -1.017"], "the reactants' complex": ["N -2.577 -2.051 -2.356", "In -1.608 -1.069 -0.731", "N -1.755 -1.420 1.377", "N 0.133 -2.771 -0.790", "N -0.006 0.325 -1.313", "In 0.999 1.560 0.274", "N -1.124 2.220 1.005", "N 3.044 0.629 -0.407", "N 0.904 -0.200 1.755", "F 2.585 -1.996 0.376", "O 1.955 2.671 1.871", "O 1.137 3.217 -1.119", "O -2.932 0.723 -0.689", "H -3.576 -1.832 -2.380", "H -2.518 -3.069 -2.269", "H -1.775 -2.420 1.593", "H -2.627 -1.039 1.754", "H 1.034 -2.482 -0.359", "H 0.336 -3.043 -1.755", "H -0.172 -3.621 -0.312", "H -0.400 0.987 -1.986", "H -1.260 3.229 0.917", "H -1.278 1.984 1.987", "H 2.999 -0.389 -0.192", "H 3.848 1.025 0.084", "H 1.545 -0.935 1.406", "H 1.190 0.059 2.700", "H -0.053 -0.614 1.794", "H 0.711 -0.185 -1.834", "H 2.120 3.576 1.570", "H 3.220 0.741 -1.408", "H 1.563 3.966 -0.678", "H -3.797 0.478 -0.330", "H -1.863 1.744 0.447"], "saddle 1": ["N 0.858 -0.270 -1.894", "In 1.785 0.945 -0.128", "N 2.941 2.037 -1.898", "N 0.073 2.459 -0.472", "N 0.553 -0.121 1.383", "In -1.526 -0.857 0.817", "N -3.483 -2.304 0.903", "N -2.234 0.714 -0.483", "N -0.593 -2.353 -0.438", "F -1.573 -2.782 2.922", "O 2.654 2.398 1.233", "O -2.310 -0.159 2.705", "O 3.474 -0.410 -0.112", "H 0.212 0.280 -2.464", "H 1.580 -0.627 -2.523", "H 3.478 2.833 -1.546", "H 2.323 2.395 -2.631", "H -0.833 1.919 -0.499", "H 0.015 3.140 0.288", "H 0.153 2.993 -1.341", "H 1.085 -0.935 1.703", "H -3.652 -2.952 0.132", "H -3.111 -2.827 1.708", "H -2.400 0.356 -1.428", "H -3.143 1.063 -0.167", "H 0.144 -2.844 0.077", "H 0.326 -1.090 -1.513", "H 3.606 1.405 -2.351", "H 0.477 0.478 2.209", "H 3.514 2.063 1.524", "H -1.249 -3.082 -0.727", "H -2.180 -1.011 3.167", "H 3.409 -0.972 0.674", "H -4.375 -1.884 1.168"], "intermediate 1": ["N 0.903 -0.340 -1.833", "In 1.796 0.925 -0.097", "N 2.824 2.099 -1.904", "N 0.003 2.347 -0.372", "N 0.668 -0.218 1.429", "In -1.416 -1.047 0.984", "N -3.596 -2.215 0.880", "N -2.139 0.460 -0.452", "N -0.589 -2.439 -0.505", "F -1.103 -2.506 2.639", "O 2.641 2.411 1.251", "O -2.310 0.168 2.602", "O 3.574 -0.321 -0.147", "H 0.254 0.196 -2.414", "H 1.629 -0.699 -2.456", "H 3.260 2.966 -1.581", "H 2.167 2.354 -2.646", "H -0.862 1.734 -0.431", "H -0.105 2.977 0.426", "H 0.044 2.934 -1.208", "H 1.239 -1.021 1.707", "H -3.817 -2.539 -0.064", "H -3.597 -3.036 1.488", "H -2.239 0.040 -1.382", "H -3.083 0.767 -0.201", "H -0.010 -3.154 -0.056", "H 0.372 -1.162 -1.439", "H 3.561 1.538 -2.337", "H 0.608 0.357 2.274", "H 3.521 2.112 1.520", "H -1.333 -2.963 -0.976", "H -2.150 -0.331 3.415", "H 3.655 -0.777 0.703", "H -4.370 -1.618 1.180"], "saddle 2": ["N 2.020 1.052 -1.136", "In 0.933 1.670 0.831", "N 1.676 -0.369 1.739", "N -0.078 2.027 2.983", "N -0.914 0.778 0.130", "In -0.667 -1.949 -0.970", "N -2.957 -1.411 -1.589", "N -0.919 -3.968 -1.672", "N 0.112 -0.674 -2.509", "F 1.399 -2.316 -0.259", "O 0.540 3.727 0.180", "O -1.324 -1.986 1.061", "O 2.786 2.420 1.673", "H 2.882 0.529 -0.962", "H 2.275 1.859 -1.709", "H 2.638 -0.305 2.077", "H 1.631 -1.123 1.028", "H 0.596 1.933 3.747", "H -0.477 2.966 3.053", "H -0.837 1.367 3.169", "H -1.080 1.074 -0.835", "H -3.140 -1.519 -2.590", "H 2.863 3.357 1.444", "H -0.274 -4.608 -1.202", "H -1.855 -4.320 -1.450", "H -0.651 -0.148 -2.944", "H 0.486 -1.263 -3.259", "H 1.377 0.438 -1.699", "H -1.712 1.151 0.653", "H -0.324 3.736 -0.258", "H 1.103 -0.669 2.530", "H -1.305 -1.021 1.191", "H -3.637 -1.993 -1.095", "H -3.167 -0.440 -1.348"], "the products' complex": ["N 0.522 2.149 0.266", "In -1.326 1.525 -0.638", "N -2.394 2.930 -1.847", "N -2.542 2.574 1.332", "N -2.096 -0.318 0.158", "In 1.917 -1.917 0.538", "N 0.257 -0.916 1.770", "N 2.543 0.143 -0.253", "N 0.444 -2.018 -1.261", "F 3.194 -1.556 2.234", "O 1.209 -3.802 1.306", "O 3.525 -2.755 -0.630", "O -0.235 0.576 -2.331", "H 0.838 3.025 -0.160", "H 0.381 2.376 1.254", "H -3.337 3.094 -1.484", "H -2.524 2.578 -2.800", "H -2.222 2.180 2.220", "H -2.380 3.582 1.382", "H -3.555 2.438 1.297", "H -2.996 -0.171 0.622", "H 0.039 -1.477 2.596", "H -0.633 -0.764 1.232", "H 3.433 0.435 0.155", "H 1.827 0.891 -0.041", "H 0.195 -1.087 -1.663", "H -0.428 -2.473 -0.982", "H 0.845 -2.582 -2.013", "H -2.277 -1.001 -0.583", "H 1.775 -4.512 0.970", "H 2.676 0.123 -1.267", "H 3.609 -3.697 -0.422", "H -0.853 0.430 -3.061", "H 0.567 -0.001 2.105"], "intermediate 2": ["N 2.020 -0.944 -1.066", "In 1.755 0.900 0.074", "N 3.094 2.066 -1.617", "N -0.002 1.572 -1.338", "N 0.390 -0.088 1.579", "In -1.594 -0.940 0.995", "N -3.551 -2.184 0.311", "N -2.421 0.892 0.159", "N -0.815 -1.631 -1.100", "F -0.893 -2.913 1.599", "O 1.426 2.883 0.939", "O -2.510 -0.760 2.979", "O 3.572 0.774 1.324", "H 2.628 -0.801 -1.877", "H 2.504 -1.645 -0.496", "H 4.094 1.936 -1.449", "H 2.921 3.074 -1.617", "H -0.929 1.388 -0.880", "H 0.049 2.570 -1.551", "H 0.011 1.078 -2.232", "H 0.923 -0.844 2.019", "H -3.846 -1.971 -0.645", "H -3.379 -3.191 0.356", "H -3.339 0.728 -0.264", "H -2.592 1.581 0.898", "H -0.958 -2.632 -1.242", "H 0.214 -1.436 -1.189", "H 2.906 1.731 -2.565", "H 0.226 0.582 2.334", "H 1.951 2.946 1.749", "H -1.293 -1.151 -1.866", "H -2.156 -1.466 3.539", "H 3.944 -0.113 1.216", "H -4.349 -1.990 0.920"], "saddle 3": ["N -1.511 -1.653 -1.553", "In 0.443 -0.703 -1.629", "N 0.200 -0.174 -3.988", "N -0.644 1.415 -1.297", "N 0.810 -1.052 0.602", "In -0.107 0.254 2.073", "N 2.004 0.776 3.019", "N -0.949 2.097 2.687", "N -2.176 -0.524 1.119", "F 1.304 1.989 0.600", "O 2.217 0.544 -1.643", "O -0.534 -1.127 3.680", "O 1.664 -2.420 -2.245", "H -2.084 -1.375 -2.356", "H -1.426 -2.671 -1.631", "H 1.029 0.295 -4.359", "H -0.599 0.434 -4.180", "H -0.049 1.851 -0.570", "H -0.613 2.006 -2.129", "H -1.612 1.400 -0.972", "H 0.505 -2.003 0.824", "H 2.687 0.020 3.096", "H 2.305 1.420 2.279", "H -0.532 2.844 2.126", "H -1.950 2.123 2.480", "H -2.601 -1.230 1.724", "H -2.030 -0.959 0.177", "H 0.067 -1.025 -4.540", "H 1.824 -1.056 0.739", "H 2.057 1.108 -0.857", "H -2.869 0.221 1.013", "H 0.109 -1.000 4.392", "H 1.070 -3.103 -2.590", "H 1.992 1.279 3.908"]}, "run_times": ["search by a learned potential (OrbMol-v2) plus a model of solvation (34 atoms): 870 s on 32 vCPUs (Intel Xeon).", "convergence of saddles, with the descents to their ends, by B3LYP-D4 in C-PCM water, in PySCF, 12 runs (34 atoms): 344 to 2,456 s each on 16 vCPUs (AMD EPYC, Intel Xeon).", "relaxation of the lowest candidates by B3LYP-D4 in C-PCM water, in PySCF, 6 runs (34 atoms): 569 to 1,248 s each on 16 vCPUs (AMD EPYC, Intel Xeon).", "search by a learned potential (OrbMol-v2) plus a model of solvation, 9 runs (10 to 34 atoms): 62 to 2,256 s each on 16 vCPUs (AMD EPYC, Intel Xeon).", "vibrations by B3LYP-D4 in C-PCM water, in PySCF, 7 runs (34 atoms): 1,246 to 2,041 s each on 32 vCPUs (AMD EPYC, Intel Xeon).", "def2-TZVPD single points in PySCF, in four functionals in SMD water, and in ωB97M-V also in C-PCM and a vacuum, 14 runs (34 atoms): 921 to 1,630 s each on 8 vCPUs (AMD EPYC, Intel Xeon).", "relaxation of the lowest candidates by B3LYP-D4 in C-PCM water, in PySCF, 2 runs (24 atoms): 383 to 536 s each on 8 vCPUs (AMD EPYC, Intel Xeon).", "vibrations by B3LYP-D4 in C-PCM water, in PySCF, 2 runs (24 atoms): 663 to 1,068 s each on 16 vCPUs (AMD EPYC).", "def2-TZVPD single points in PySCF, in four functionals in SMD water, and in ωB97M-V also in C-PCM and a vacuum, 6 runs (2 to 24 atoms): 11 to 888 s each on 4 vCPUs (AMD EPYC, Intel Xeon).", "relaxation of the lowest candidates by B3LYP-D4 in C-PCM water, in PySCF, 4 runs (2 to 14 atoms): 12 to 189 s each on 4 vCPUs (AMD EPYC, Intel Xeon).", "vibrations by B3LYP-D4 in C-PCM water, in PySCF, 4 runs (2 to 14 atoms): 7 to 354 s each on 4 vCPUs (AMD EPYC, Intel Xeon).", "search by a learned potential (OrbMol-v2) plus a model of solvation (2 atoms): 11 s on 4 vCPUs (AMD EPYC)."]}